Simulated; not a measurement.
{"formula": "Y3Ir7Si4", "space_group": "C2/m", "property": "relaxed structure and formation energy", "method": {"name": "r²SCAN", "program": "our DFT code", "known_error": "On alloys and other crystals with few anions or none in our tests, it missed measured formation enthalpies by 0.05 eV per atom and volumes by 1.5% on average. Its competing phases and elements may have used any of our builds. Put on one zero, their energies agreed within 0.13 meV per atom in nine of ten, but about one magnetic run in fifty ended in another state."}, "notes": ["A learned potential took the relaxation's first steps, and DFT finished it. No distortion of lower symmetry was looked for, except any that an order of spins or orbitals brings, so the crystal may be unstable against one.", "The values with spin–orbit coupling rest on a further run, with no atom moved. All the others leave it out. In our tests on six compounds, our DFT code and VASP differed by 0.01 eV per atom on average in the coupling's effect on the formation energy.", "The hull is built from a list of measured and predicted phases of these elements, in the same method. Most of those were relaxed by a learned potential and then loosely by DFT, which in a few left the potential's cell as it was.", "In our tests the cohesive energies of 22 transition metals missed by 0.4 eV per atom on average, and a compound carries its elements' errors in proportion.", "The states at the Fermi level are averaged over about 0.1 eV.", "A label such as Y1 counts that element's sites, in the structure's order.", "The formation energy is relative to hcp Y (ferromagnetic in r²SCAN, unlike the real metal; the moments lower that metal by about 40 meV per Y atom), fcc Ir and diamond Si.", "Our list of phases has no other structure of this formula, so none was compared."], "values": {"formation_energy_eV_per_atom": -1.031, "energy_above_hull_meV_per_atom": 67, "cohesive_energy_eV_per_atom": 6.81, "band_gap_eV": 0.0, "states_at_fermi_level_per_eV_per_atom": 0.33, "unenhanced_sommerfeld_coefficient_mJ_per_K2_per_mol_of_atoms": 0.79, "density_g_per_cm3": 12.61, "volume_Å3_per_atom": 16.22, "magnetic_order": "none", "formation_energy_with_spin_orbit_eV_per_atom": -1.017, "band_gap_with_spin_orbit_eV": 0.0, "states_at_fermi_level_with_spin_orbit_per_eV_per_atom": 0.31, "dimensions_of_bonding": 3, "is_polar": false, "nearest_neighbours_Å": {"Ir–Si": 2.4, "Y–Si": 2.86, "Y–Ir": 2.93}, "neighbours": {"Y1": "6 Si (2 at 2.86 and 4 at 3.10 Å) and 10 Ir (4 at 3.19, 2 at 3.20 and 4 at 3.36 Å)", "Y2": "10 Ir at 2.93 to 3.28 Å and 4 Si (2 at 2.93 and 2 at 2.95 Å) [1 more Si at 3.52 Å]", "Ir1": "2 Si at 2.53 Å (180° apart), 6 Ir at 2.91 Å and 4 Y at 2.93 Å", "Ir2": "3 Si (2 at 2.40 and 1 at 2.46 Å), 5 Ir (2 at 2.80, 1 at 2.91 and 2 at 2.94 Å) and 4 Y (2 at 2.97, 1 at 3.02 and 1 at 3.20 Å)", "Ir3": "4 Si (1 at 2.41, 1 at 2.43 and 2 at 2.56 Å), 3 Ir (1 at 2.76 and 2 at 3.01 Å) and 5 Y (2 at 2.99, 1 at 3.28 and 2 at 3.36 Å)", "Ir4": "3 Si (1 at 2.41 and 2 at 2.48 Å), 5 Ir (1 at 2.76, 2 at 2.80 and 2 at 2.91 Å) and 4 Y (1 at 2.99, 1 at 3.03 and 2 at 3.19 Å)", "Si1": "6 Ir at 2.43 to 2.56 Å and 3 Y (1 at 2.86 and 2 at 2.93 Å)", "Si2": "5 Ir (2 at 2.40, 2 at 2.41 and 1 at 2.46 Å) and 4 Y (2 at 2.95 and 2 at 3.10 Å) [1 more Y at 3.52 Å]"}, "shortest_distances_of_other_pairs_Å": {"Si–Si": 3.88}, "lowest_mixture_of_other_formulas": [{"formula": "YIr2Si", "space_group": "I4_1/amd", "share_of_atoms": 0.635, "formation_energy_eV_per_atom": -1.115, "structure_is_by_analogy": true}, {"formula": "Y5Ir19Si12", "space_group": "P-62m", "share_of_atoms": 0.286, "formation_energy_eV_per_atom": -1.039, "structure_is_by_analogy": true}, {"formula": "YIr2Si2", "space_group": "I4/mmm", "share_of_atoms": 0.079, "formation_energy_eV_per_atom": -1.175, "structure_is_from": "the Materials Project"}], "energy_above_that_mixture_meV_per_atom": 67}, "structure": {"cell": {"a": 14.998, "b": 4.002, "c": 9.182, "beta": 124.49}, "sites": [["Y", "2a", 0, 0, 0], ["Y", "4i", 0.3273, 0, 0.3308], ["Ir", "2c", 0, 0, 0.5], ["Ir", "4i", 0.1629, 0, 0.4214], ["Ir", "4i", 0.3057, 0, 0.9548], ["Ir", "4i", 0.4953, 0, 0.7258], ["Si", "4i", 0.1139, 0, 0.834], ["Si", "4i", 0.3325, 0, 0.7193]], "relaxed_in": "r²SCAN", "before_relaxation": {"source": "a calculated one from the Alexandria database", "space_group": "C2/m", "cell": {"a": 15.08, "b": 4.029, "c": 9.235, "beta": 124.52}, "sites": [["Y", "2a", 0, 0, 0], ["Y", "4i", 0.3262, 0, 0.3287], ["Ir", "2c", 0, 0, 0.5], ["Ir", "4i", 0.1624, 0, 0.4219], ["Ir", "4i", 0.3062, 0, 0.9555], ["Ir", "4i", 0.4947, 0, 0.7244], ["Si", "4i", 0.1136, 0, 0.8337], ["Si", "4i", 0.3324, 0, 0.72]]}}, "notes_on_the_results": {"notes": ["The relaxed crystal is itself among the listed phases, one from Alexandria.", "No lower state came from starting with parallel spins."]}, "run_times": {"relaxation_and_ground_state": ["The learned potential PET-MAD, first guess at the structure, which DFT may not use (14 atoms): 10 s on 4 vCPUs (AMD EPYC).", "Our DFT code, r²SCAN single point, 5 runs (14 atoms): from 10 s (144 k-points, light settings) to 60 s (384 k-points) on 4 vCPUs, summing to 2.2 min.", "Our DFT code, r²SCAN relaxation (14 atoms, 160 k-points, 6 steps): 37 s on 4 vCPUs (Intel Xeon 6975P-C).", "Our DFT code, r²SCAN single point with band energies (14 atoms, 225 k-points, bands at 309 k-points): 1.7 min on 4 vCPUs (Intel Xeon Platinum 8488C).", "Our DFT code, r²SCAN single point with density of states (14 atoms, 108 k-points, 864-point k-mesh for the density of states): 3 s on one H100 GPU.", "Our DFT code, r²SCAN+SOC single point with density of states (14 atoms, 108 k-points, 864-point k-mesh for the density of states): 55 s on 16 vCPUs (AMD EPYC).", "Together these used 33 vCPU-minutes and 3 s of an H100."]}}